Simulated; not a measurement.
{"formula": "Y2Cu2SnSi", "space_group": "P-6m2", "property": "optical response and colour of a metal", "method": {"name": "r²SCAN", "program": "dft", "known_error": "In our tests on 21 metals, its reflectance near 633 nm missed the measured one by 4 percentage points in the median, but by 19 to 28 in copper, TiN and AuAl₂, and in an earlier test by 38 in VN."}, "notes": ["The spectrum is that of independent particles, without local fields or spin–orbit coupling. The free electrons' damping isn't calculated, but taken as 0.1 eV. The transitions between bands are smeared by 0.1 eV, and their lifetimes, which would smooth peaks and dips, are left out.", "A reflectance is a flat surface's at normal incidence, and the colour is that of its mirror reflection in daylight. They and ε are means over polarisations. The film is free-standing and has that mean ε, and the sunlight is AM1.5G. The sphere is far smaller than the wavelength, and a value for a range is a mean over photon energy. The dip is the lowest clear local minimum from 390 to 750 nm, and its place is only rough.", "r²SCAN puts the filled d bands of Cu too high, so any transitions from them begin too low, in a true metal by some tenths of an eV.", "The lowest plasmon is taken as the first energy at which ε₁ rises through zero with an ε₂ under 2, or under 5 if that zero is sharp. The strongest peak of energy loss can lie far higher. Over 8 eV ε₁ often grazes zero, so the plasmon can be many eV wide, and another zero could have counted. Its energy hasn't been tested against measurement."], "structure": {"cell": {"a": 4.291, "c": 7.649}, "sites": [["Y", "2g", 0, 0, 0.2379], ["Cu", "1c", "1/3", "2/3", 0], ["Cu", "1f", "2/3", "1/3", 0.5], ["Sn", "1d", "1/3", "2/3", 0.5], ["Si", "1e", "2/3", "1/3", 0]], "relaxed_in": "r²SCAN", "starting_structure": "a calculated one from the Open Quantum Materials Database"}, "values": {"unscreened_plasma_energy_of_free_electrons_eV": 2.9, "least_unscreened_plasma_energy_over_polarisations_eV": 1.69, "polarisation_of_plasmon_and_onset": "across c", "lowest_plasmon_eV": 14.11, "interband_onset_eV": null, "reflectance_percent": {"450 nm": 31, "550 nm": 46, "633 nm": 59, "650 nm": 62}, "permittivity_at_633_nm": {"ε1": -6.3, "ε2": 12}, "dip_in_reflectance": {"wavelength_nm": 440, "reflectance_percent": 31}, "interband_ε2": {"0.5 eV": 12, "0.75 eV": 16, "1 eV": 62, "1.25 eV": 26, "1.5 eV": 26, "2 eV": 12, "3 eV": 8.7, "5 eV": 10}, "plasmonic_quality_−ε1/ε2_at_633_nm": 0.5, "colour_CIELAB": {"L*": 74, "a*": 5, "b*": 17, "C*": 18}, "sunlight_absorbed_by_an_opaque_piece_percent": 46, "daylight_through_a_10_nm_film_percent": 40, "width_of_hyperbolic_range_eV": 0.19, "absorption_of_a_small_sphere_in_water_um2_per_um3": {"400 to 700 nm": 21, "700 to 1350 nm": 4.3}, "mean_interband_ε2_from_800_to_2500_nm": 30}, "ground_state": {"method": "r²SCAN", "program": "dft", "energy_above_hull_meV_per_atom": 67, "magnetic_order": "none"}, "notes_on_the_results": {"notes": ["The free electrons' plasma energy is 2.90 eV (3.3 across c and 1.7 along c). The plasmon is given for light polarised across c, where the crystal conducts best. That polarisation's ε₁ first rises through zero at 0.63 eV, but with an ε₂ of 10 that is too damped to count as a plasmon. The lowest zero that is sharp, or has little loss, is the plasmon at 14.11 eV.", "Up to 8 eV, the mean ε₂ of the transitions between bands has local peaks of 62 at 1.0 eV and 11 at 4.0 eV. For light polarised across c, the ε₂ of the transitions between bands is already over 1 at 0.3 eV, the lowest energy that is looked at, so no onset is given. A clear window, in which it stays under 1 just above the plasmon, is looked for only where the plasmon lies under 5 eV.", "At 633 nm, depending on the polarisation, it reflects 58% across c and 61% along c, a contrast of 3 points.", "Between 0.5 and 5 eV, a small sphere of it in water absorbs with its most prominent peak at 2.56 eV, where its cross-section for each volume is 27 μm² per μm³ and ε is 0.56 + 7.5i. By 5 eV that cross-section has risen further, to 48. The sphere's plasmon needs ε₁ near −3.5 and a small ε₂.", "From 0.36 eV to 0.55 eV the crystal is hyperbolic: ε₁ is negative for one polarisation and positive for another, and in both larger in size than ε₂. The loss matters least at 0.44 eV, where ε is −39 + 26i across c and 35 + 19i along c. Its lower end is set by the positive ε₁, and just beyond it ε is 23 + 24i along c. Its upper end is set by the negative ε₁, and just beyond it ε is −12 + 13i across c."]}, "run_times": {"this_property": ["r²SCAN single point with independent-particle optics (6 atoms, 600 k-points, 86 bands, k·p interpolation between the k-points): 52 s on 4 vCPUs (AMD EPYC)."]}}